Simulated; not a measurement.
{"property": "formation energy and charge levels of a defect in a 2D semiconductor or insulator", "host": "monolayer ZrS₂ (1T)", "formula": "ZrS2", "defect": "Au on a site of Zr", "symbol": "Au_Zr", "series": ["Atoms on a site of Zr, in monolayer ZrS₂, with what is put in changing", "Monolayers with Au on the site of a cation, with the host changing"], "method": "Plane-wave PAW DFT in our DFT code, on a free-standing monolayer that repeats only in its plane, with no symmetry and no vibrations. r²SCAN+rVV10 made 90 rough relaxations in a cell of 36 sites at one k-point, from different sites, remade bonds, random moves and net spins, and from the lowest neutral shapes among 120 relaxations in a learned potential. The search had no starts from the learned potential PET-MAD. In 3,051 other cases its starts gave a neutral form over 0.1 eV (4% of a typical gap) below the other first starts' in 1.0%, and such a form of another defect in 2.4%. That test covered only neutral states. r²SCAN+rVV10 relaxed the lowest few at each charge in the main cell of 108 sites at Γ, and HSE06, which has no dispersion here, relaxed the lowest few of those, and each charge's shape at the next. r²SCAN+rVV10 also tried HSE06's lowest. rev-vdW-DF2 relaxed only r²SCAN+rVV10's lowest, or failing that HSE06's. Each of these three functionals has its own lattice, which is held. Forces were brought under 0.025 eV/Å. The charges from −2 to +2 were tried. The screened hybrid is a single point on HSE06's structure. It is r²SCAN with a share of exact exchange that follows the sheet's calculated screening, from 9% at short range to 100% at long range. Spin–orbit coupling is only in the values that name it, which are single points with any moment along the normal. Each listed charge's lowest state in the main cell was tested by our DFT code's search for lower electronic states. A charged cell is corrected to a lone defect by our own form of the dielectric-slab correction (after Komsa and others, Phys. Rev. X 4, 031044), with r²SCAN+rVV10's static polarisabilities and the far atoms' potentials.", "lab_check_and_known_error": "This kind missed its lab check for levels, sites and ionisation energies, and passed it for the type of doping. The levels were measured by tunnelling in Mo and W dichalcogenides on substrates, while these sheets are free, and are themselves uncertain by 0.1 to 0.35 eV. With spin–orbit shifts added, HSE06's one-electron levels missed 21 measured depths by 0.30 eV on average (14% of the gap, against a mark of 10%), mostly by being shallower, and ordered 87% of clearly different pairs rightly. Its charge transition levels missed 12 by 0.29 eV (15%), the screened hybrid's by 0.27 (14%), and both ordered only 55% rightly. HSE06 had the measured type of doping in 24 of 26 cases, and the site, shape or spin in 10 of 14, some of them measured on thicker crystals, and two hosts' ionisation energies missed by 3% on average. Before doubtful measurements were set aside those were 25 of 29, 10 of 15 and, for three hosts, 6%. No formation energy was checked against a measurement. In r²SCAN+rVV10, and mostly in Mo and W dichalcogenides, a cell about twice as large moved formation energies and levels by 0.02 eV on average (under 1% of the mean energy or gap), though a shallow carrier's can move by 0.2. In that functional VASP repeated 49 formation energies to 0.02 eV on average (0.7% of their mean size), and 99 levels to under 0.01 eV (0.3% of the gap). In 59 cases from across this kind, a search with three times the starts found an HSE06 state that was over 0.1 eV lower (4% of a typical gap) at 10 of 195 charges, by up to 0.85 eV, though at none in a Mo or W dichalcogenide.", "definitions": "A defect counts as named while its guests stay near their sites and no other atom leaves its own by most of a bond. Other defects of the same atoms, such as swaps, weren't searched in full. Charge transition levels are thermodynamic, between the lowest shapes and spins found at each charge, and include the weakly screened energy of charging a sheet in vacuum. Of the band gaps, only the screened hybrid's and G₀W₀'s have that energy too, so a level just beyond another method's edge (a negative depth) can be inside a free sheet's gap. The screened hybrid's depths can be a few tenths of an eV too large, as its gap is mostly wider than G₀W₀'s and lacks spin–orbit coupling. A substrate or a dielectric would narrow the gap, and make donors and acceptors shallower. A carrier spreads over the cell if its mean weight on the outer half of the atoms is over 60% of that on all. A charge that is only such a carrier isn't counted, and a method that doesn't hold a charge has no value for its levels. A defect that is positive at mid-gap acts as a donor, and one that is negative as an acceptor, while a neutral one may still be a deep trap. There two charges are given where a level lies within 0.1 eV, and a neutral defect's spread carrier counts as given up. The screening length is 2π times the in-plane polarisability. One-electron levels are Kohn–Sham eigenvalues above that method's valence band, aligned by the far atoms with no charge correction. They're among the ten bands on either side of the last filled one, less those that spread over the cell. Without spin or spin–orbit coupling each holds two electrons. HSE06's solid reservoirs have r²SCAN+rVV10's cells, which are scaled to its own minimum unless they hold layers, chains or molecules. In a limit that is rich in one of the host's elements, the monolayer sets the other's, and no further compound is considered. A method in which the monolayer is unstable against its elements has no such limits. Heights count from the bent sheet, and nearest atoms are in Å from the defect's middle, with z along the normal. Moments are Hirshfeld's. A small v is a vacancy.", "notes": ["Au_Zr(+2) bends or strains the whole cell, so its energy depends on the cell's size."], "host_values": {"lattice_constants_Å": {"HSE06": [3.678], "r²SCAN+rVV10": [3.678], "rev-vdW-DF2": [3.664]}, "bonds_in_HSE06_Å": {"Zr–S": [2.56]}, "band_gap_eV": {"HSE06": 2.05, "screened hybrid": 2.86, "r²SCAN+rVV10": 1.54, "rev-vdW-DF2": 1.14, "r²SCAN+rVV10 with spin–orbit coupling": 1.49, "G₀W₀ from r²SCAN, on HSE06's structure": 2.77}, "valence_band_from_the_vacuum_eV": {"HSE06": -7.11, "screened hybrid": -7.51, "r²SCAN+rVV10": -6.8, "rev-vdW-DF2": -6.59, "r²SCAN+rVV10 with spin–orbit coupling": -6.76}, "static_screening_length_in_r²SCAN+rVV10_Å": 122.3, "carriers_trapped_by_the_perfect_sheet": {"about": "In the same cells and methods, the sheet with no defect was searched for a pair of holes or of electrons that traps itself, from joined atoms and broken bonds, and in HSE06 for a single carrier, from a few distortions. A positive depth means that they are lower trapped than in the band, and a negative one that the state is metastable. No barrier to trapping was calculated, and none of this was checked against a measurement.", "states": [{"carriers": "two holes", "structure_in_HSE06": "Of the host's atoms, these have drawn together: S–S from 3.68 to 2.08 Å. Of the host's atoms, these have drawn apart: S–Zr from 2.56 to 3.67 Å (×2). The sheet bends by 0.3 Å across the cell.", "transition": "(+2/0)", "above_the_valence_band_eV": {"HSE06": -0.04, "screened hybrid": 0.24, "r²SCAN+rVV10": -0.44}}]}, "formation_energy_eV_per_formula_unit": {"HSE06": -5.29, "r²SCAN+rVV10": -5.19, "rev-vdW-DF2": -4.7}}, "formation_energy_when_neutral_eV": {"from fcc Au and hcp Zr": {"HSE06": 7.19, "r²SCAN+rVV10": 7.06, "rev-vdW-DF2": 6.44}, "on the two limits": "They are lower bounds, since a guest's own compounds with the host's elements may form first, which can raise them by several eV.", "Zr-rich, with Au from fcc Au": {"HSE06": 7.19, "r²SCAN+rVV10": 7.06, "rev-vdW-DF2": 6.44}, "S-rich, with Au from fcc Au": {"HSE06": 1.9, "r²SCAN+rVV10": 1.87, "rev-vdW-DF2": 1.74}}, "charge_with_the_Fermi_level_at_mid_gap": {"HSE06": "-1", "screened hybrid": "-1", "r²SCAN+rVV10": "-1", "rev-vdW-DF2": "-1"}, "charges_stable_within_the_gap": {"HSE06": [1, -1], "screened hybrid": [1, -1, -2]}, "charge_transition_levels": [{"transition": "(+2/+1)", "caution": "Some of these results are doubtful; see the notes after them.", "from_the_vacuum_eV": {"HSE06": -7.3, "screened hybrid": -7.6, "r²SCAN+rVV10": -7.8, "rev-vdW-DF2": -7.68, "r²SCAN+rVV10 with spin–orbit coupling": -7.9}, "above_the_valence_band_eV": {"HSE06": -0.19, "screened hybrid": -0.09, "r²SCAN+rVV10": -1.0, "rev-vdW-DF2": -1.09, "r²SCAN+rVV10 with spin–orbit coupling": -1.14}, "below_the_conduction_band_eV": {"HSE06": 2.25, "screened hybrid": 2.95, "r²SCAN+rVV10": 2.53, "rev-vdW-DF2": 2.23, "r²SCAN+rVV10 with spin–orbit coupling": 2.64}, "notes_on_the_results": {"caution": ["In HSE06 and the screened hybrid the perfect sheet's own level for trapped holes is deeper than this one or within 0.2 eV of it, so in this step the defect holds them little better, if at all. At the charge +2 the carrier is lower when spread over the cell in r²SCAN+rVV10, where a higher state that holds it is counted."]}}, {"transition": "(+1/0)", "from_the_vacuum_eV": {"HSE06": -6.38, "screened hybrid": -6.42, "r²SCAN+rVV10": -6.34, "rev-vdW-DF2": -6.31, "r²SCAN+rVV10 with spin–orbit coupling": -6.3}, "above_the_valence_band_eV": {"HSE06": 0.73, "screened hybrid": 1.09, "r²SCAN+rVV10": 0.46, "rev-vdW-DF2": 0.28, "r²SCAN+rVV10 with spin–orbit coupling": 0.46}, "below_the_conduction_band_eV": {"HSE06": 1.32, "screened hybrid": 1.77, "r²SCAN+rVV10": 1.07, "rev-vdW-DF2": 0.85, "r²SCAN+rVV10 with spin–orbit coupling": 1.04}, "notes_on_the_results": {"caution": ["In HSE06 the charge 0 is never the lowest (negative U)."]}}, {"transition": "(0/-1)", "from_the_vacuum_eV": {"HSE06": -6.47, "screened hybrid": -6.45, "r²SCAN+rVV10": -6.32, "rev-vdW-DF2": -6.32, "r²SCAN+rVV10 with spin–orbit coupling": -6.29}, "above_the_valence_band_eV": {"HSE06": 0.64, "screened hybrid": 1.06, "r²SCAN+rVV10": 0.48, "rev-vdW-DF2": 0.27, "r²SCAN+rVV10 with spin–orbit coupling": 0.47}, "below_the_conduction_band_eV": {"HSE06": 1.42, "screened hybrid": 1.8, "r²SCAN+rVV10": 1.05, "rev-vdW-DF2": 0.86, "r²SCAN+rVV10 with spin–orbit coupling": 1.02}, "notes_on_the_results": {"caution": ["In HSE06 the charge 0 is never the lowest (negative U)."]}}, {"transition": "(-1/-2)", "from_the_vacuum_eV": {"HSE06": -4.81, "screened hybrid": -4.86, "r²SCAN+rVV10": -4.82, "r²SCAN+rVV10 with spin–orbit coupling": -4.77}, "above_the_valence_band_eV": {"HSE06": 2.3, "screened hybrid": 2.65, "r²SCAN+rVV10": 1.98, "r²SCAN+rVV10 with spin–orbit coupling": 1.99}, "below_the_conduction_band_eV": {"HSE06": -0.24, "screened hybrid": 0.21, "r²SCAN+rVV10": -0.45, "r²SCAN+rVV10 with spin–orbit coupling": -0.49}}, {"transition": "(+1/-1)", "from_the_vacuum_eV": {"HSE06": -6.42, "screened hybrid": -6.43, "r²SCAN+rVV10": -6.33, "rev-vdW-DF2": -6.32, "r²SCAN+rVV10 with spin–orbit coupling": -6.29}, "above_the_valence_band_eV": {"HSE06": 0.68, "screened hybrid": 1.07, "r²SCAN+rVV10": 0.47, "rev-vdW-DF2": 0.28, "r²SCAN+rVV10 with spin–orbit coupling": 0.46}, "below_the_conduction_band_eV": {"HSE06": 1.37, "screened hybrid": 1.79, "r²SCAN+rVV10": 1.06, "rev-vdW-DF2": 0.86, "r²SCAN+rVV10 with spin–orbit coupling": 1.03}}], "agreement_of_the_methods": "HSE06, r²SCAN+rVV10 and rev-vdW-DF2 agree on the sign of the formation energy from the elements, and span 0.75 eV, or 10% of the largest. HSE06, screened hybrid, r²SCAN+rVV10 and rev-vdW-DF2 agree on its charge at mid-gap. From the vacuum, the 4 functionals' (+2/+1) levels span 0.50 eV, or 24% of HSE06's gap. From the vacuum, the 4 functionals' (+1/0) levels span 0.11 eV, or 5% of HSE06's gap. From the vacuum, the 4 functionals' (0/-1) levels span 0.15 eV, or 7% of HSE06's gap. From the vacuum, the 3 functionals' (-1/-2) levels span 0.05 eV, or 2% of HSE06's gap. From the vacuum, the 4 functionals' (+1/-1) levels span 0.11 eV, or 5% of HSE06's gap.", "states": [{"charge": 2, "method": "HSE06", "net_spin_μB": 1, "structure": "One S lies 0.16 Å along the normal and 1.20 Å sideways from a site of Zr, with 2 S at 2.07 Å, 1 Au at 2.88 Å and 2 Zr at 2.98 and 3.00 Å. From it, that site's other neighbours are 3 S at 3.37 and 3.95 (×2) Å. One Au lies 1.39 Å along the normal and 1.05 Å sideways from a site of Zr, with 4 S at 2.32 (×2), 2.62 and 2.88 Å and 2 Zr at 3.07 Å. A site of S is empty, and around it Zr–Zr is 3.99 Å, against 3.68 Å in the perfect sheet. Those two sites are 2.55 Å apart. The sheet bends by 0.6 Å across the cell.", "largest_moments_μB": ["S 0.42", "Au 0.31", "S 0.09", "S 0.09"], "Bader_charges_e": ["S -0.18", "Au +0.21"], "one_electron_levels_in_the_gap_eV": {"HSE06": ["1.23: down, empty, 61% on S, 28% on Au, 11% on Zr"], "r²SCAN+rVV10 with spin–orbit coupling": ["0.60: empty"]}, "charge_correction_eV": 1.84, "nearest_atoms": ["S 0.55 -0.31 -0.06", "Au -1.40 0.81 1.74", "S 1.16 1.21 -1.32", "S -0.46 -1.61 -1.31", "S -2.33 1.34 -0.66", "S -0.36 2.85 2.11", "S -2.65 -1.12 2.11", "Zr 3.44 0.31 -0.43", "Zr 1.45 -3.14 -0.43", "Zr -2.35 3.52 0.66", "Zr -4.22 0.28 0.67", "S -4.31 2.49 1.98", "S 3.23 2.15 1.32", "S -0.25 -3.88 1.32", "S 3.22 -1.87 -1.74", "S 4.95 -0.82 1.16", "S 3.19 -3.89 1.17", "Zr 1.33 3.57 0.32", "Zr -2.43 -2.94 0.32"]}, {"charge": 1, "method": "HSE06", "net_spin_μB": 0, "structure": "One Au lies on a site of Zr, with 6 S at 2.43 Å and 6 Zr at 3.71 Å.", "Bader_charges_e": ["Au +0.52"], "one_electron_levels_in_the_gap_eV": {"HSE06": ["1.55 (×2): empty, 63% on S, 19% on Au, 19% on Zr"], "r²SCAN+rVV10 with spin–orbit coupling": ["0.93 (×2): empty", "0.97 (×2): empty"]}, "charge_correction_eV": 0.44, "nearest_atoms": ["Au 0.00 0.00 -0.01", "S 1.74 -1.00 1.37", "S -1.72 -1.00 1.38", "S 0.01 2.00 1.38", "S 1.73 1.00 -1.40", "S 0.00 -2.00 -1.40", "S -1.74 1.00 -1.39", "Zr -1.85 3.21 0.01", "Zr -3.71 0.00 0.01", "Zr 1.85 3.21 -0.01", "Zr -1.85 -3.21 -0.01", "Zr 1.85 -3.21 -0.02", "Zr 3.71 0.00 -0.02"], "next_states_found": [{"higher_by_eV": {"HSE06": 0.27}, "net_spin_μB": 0, "structure": "One S lies 0.15 Å along the normal and 1.09 Å sideways from a site of Zr, with 2 S at 2.07 Å and 2 Zr at 3.03 Å. From it, that site's other neighbours are 3 S at 3.50 and 3.87 (×2) Å. One Au lies 1.76 Å along the normal and 1.04 Å sideways from a site of Zr, with 2 S at 2.30 Å and 2 Zr at 3.17 Å. A site of S is empty, and around it Zr–Zr is 3.98 Å, against 3.68 Å in the perfect sheet. Those two sites are 2.56 Å apart. The sheet bends by 0.4 Å across the cell."}]}, {"charge": 0, "method": "HSE06", "net_spin_μB": 1, "structure": "One Au lies on a site of Zr, with 6 S at 2.42 (×4) and 2.75 (×2) Å and 6 Zr at 3.64 (×2) and 3.67 (×4) Å. The sheet bends by 0.2 Å across the cell.", "largest_moments_μB": ["S 0.29", "S 0.28", "Au 0.21"], "Bader_charges_e": ["Au +0.47"], "one_electron_levels_in_the_gap_eV": {"HSE06": ["0.07: up, filled, 74% on S, 18% on Au, 8% on Zr", "1.81: up, empty, 56% on S, 26% on Zr, 18% on Au", "1.23: down, empty, 65% on S, 20% on Au, 15% on Zr", "1.88: down, empty, 53% on S, 31% on Zr, 16% on Au"], "r²SCAN+rVV10 with spin–orbit coupling": ["0.14: filled", "0.73: empty", "1.21: empty", "1.29: empty"]}, "nearest_atoms": ["Au 0.00 0.00 0.00", "S -0.06 2.02 1.34", "S 0.06 -2.01 -1.35", "S 1.78 0.96 -1.33", "S -1.78 -0.96 1.33", "S 1.90 -1.10 1.64", "S -1.91 1.11 -1.66", "Zr -1.82 -3.15 -0.02", "Zr 1.82 3.16 0.01", "Zr -1.86 3.15 -0.19", "Zr 1.86 -3.16 0.18", "Zr -3.66 0.03 -0.20", "Zr 3.67 -0.03 0.19"], "next_states_found": [{"higher_by_eV": {"HSE06": 0.41}, "net_spin_μB": 1, "structure": "One Au lies on a site of Zr, with 4 S at 2.40 Å and 6 Zr at 3.58 (×2) and 3.69 (×4) Å. From it, that site's other neighbours are 2 S at 3.20 Å. The sheet bends by 0.5 Å across the cell."}]}, {"charge": -1, "method": "HSE06", "net_spin_μB": 0, "structure": "One Au lies on a site of Zr, with 4 S at 2.40 Å and 6 Zr at 3.58 (×2) and 3.68 (×4) Å. From it, that site's other neighbours are 2 S at 3.19 Å. The sheet bends by 0.5 Å across the cell.", "Bader_charges_e": ["Au +0.41"], "one_electron_levels_in_the_gap_eV": {"HSE06": [], "r²SCAN+rVV10 with spin–orbit coupling": []}, "charge_correction_eV": 0.44, "nearest_atoms": ["Au 0.00 0.00 0.00", "S 1.86 -0.87 1.22", "S -0.18 -2.05 -1.23", "S 0.18 2.05 1.22", "S -1.87 0.87 -1.23", "S 2.16 1.24 -2.00", "S -2.16 -1.25 2.00", "Zr -1.79 3.09 0.00", "Zr 1.79 -3.10 0.00", "Zr 3.65 0.08 -0.47", "Zr 1.90 3.12 -0.47", "Zr -1.90 -3.12 0.47", "Zr -3.65 -0.08 0.46"]}, {"charge": -2, "method": "HSE06", "net_spin_μB": 1, "structure": "One Au lies on a site of Zr, with 4 S at 2.53 Å and 6 Zr at 3.50 (×2), 3.62 (×2) and 3.65 (×2) Å. From it, that site's other neighbours are 2 S at 3.10 and 3.13 Å. The sheet bends by 0.3 Å across the cell.", "largest_moments_μB": ["Au 0.30", "S 0.14", "S 0.14", "S 0.13", "S 0.13"], "Bader_charges_e": ["Au +0.34"], "one_electron_levels_in_the_gap_eV": {"HSE06": ["0.19: up, filled, 72% on S, 18% on Au, 10% on Zr", "1.21: up, filled, 65% on S, 24% on Au, 12% on Zr", "0.26: down, filled, 71% on S, 19% on Au, 10% on Zr"], "r²SCAN+rVV10 with spin–orbit coupling": ["0.31: filled", "0.37: filled", "1.23: filled"]}, "charge_correction_eV": 1.79, "nearest_atoms": ["Au 0.00 0.00 0.00", "S 0.17 2.15 1.32", "S 1.94 -0.92 1.33", "S -0.14 -2.14 -1.35", "S -1.92 0.95 -1.35", "S -2.15 -1.23 1.85", "S 2.18 1.26 -1.86", "Zr 1.77 -3.02 -0.01", "Zr -1.74 3.05 -0.01", "Zr -1.85 -3.09 0.30", "Zr -3.60 -0.05 0.29", "Zr 3.64 0.08 -0.30", "Zr 1.88 3.12 -0.31"]}], "lowest_neutral_shapes_of_the_search": [{"method": "r²SCAN+rVV10, roughly, in the small cell", "above_the_lowest_eV": 0.0, "net_spin_μB": 1, "structure": "One Au lies on a site of Zr, with 6 S at 2.44 (×4) and 2.75 (×2) Å and 6 Zr at 3.65 (×2) and 3.67 (×4) Å."}, {"method": "r²SCAN+rVV10, roughly, in the small cell", "above_the_lowest_eV": 0.86, "net_spin_μB": 1, "structure": "One Au lies 1.22 Å along the normal and 0.96 Å sideways from a site of Zr, with 4 S at 2.32, 2.36, 2.66 and 2.69 Å and 2 Zr at 3.02 and 3.05 Å. From it, that site's other neighbours are 2 S at 3.28 and 4.24 Å. Of the host's atoms, these have drawn together: S–S from 3.58 to 2.12 Å. The sheet bends by 0.3 Å across the cell."}, {"method": "r²SCAN+rVV10, roughly, in the small cell", "above_the_lowest_eV": 1.18, "net_spin_μB": 1, "structure": "One S lies 0.38 Å beyond the sheet's outer plane of atoms, bridging two atoms, with 1 S at 2.07 Å, 1 Au at 2.34 Å and 1 Zr at 3.00 Å. One Au lies 0.78 Å sideways from a site of Zr, with 4 S at 2.34, 2.39, 2.62 and 2.79 Å and 3 Zr at 3.09, 3.15 and 3.44 Å. From it, that site's other neighbours are 2 S at 2.97 and 3.50 Å. A site of S is empty, and around it Zr–Zr is 4.02 Å, against 3.68 Å in the perfect sheet. Those two sites are 2.57 Å apart."}], "run_times": ["r²SCAN+rVV10 single point in our DFT code (36 atoms): 11 s on 4 vCPUs (AMD EPYC).", "r²SCAN+rVV10 rough relaxations of the search, up to eight in turn, in our DFT code, 20 runs (36 atoms): 41 to 1,151 s each on 4 vCPUs (AMD EPYC 9755).", "relaxations with a learned potential, and not DFT (36 atoms): 9 s on one shared H100.", "r²SCAN+rVV10 single point in our DFT code, 7 runs (108 atoms): 29 to 179 s each on 16 vCPUs (AMD EPYC, AMD EPYC 9755).", "r²SCAN+rVV10 relaxation in our DFT code, 6 runs (108 atoms): 143 to 324 s each on 16 vCPUs (AMD EPYC 9755, Intel Xeon Platinum 8488C).", "HSE06 single point in our DFT code (108 atoms): 15 s on one H200.", "HSE06 relaxation in our DFT code, 11 runs (108 atoms): 12 to 26 s each on one H100.", "HSE06 search for a lower electronic state in our DFT code, 5 runs (108 atoms): 28 to 39 s each on one H100.", "r²SCAN+rVV10 search for a lower electronic state in our DFT code, 5 runs (108 atoms): 294 to 580 s each on 16 vCPUs (AMD EPYC 9755).", "screened hybrid single point in our DFT code (108 atoms): 24 s on one H100.", "screened hybrid single point with a search for a lower electronic state in our DFT code, 5 runs (108 atoms): 38 to 81 s each on one H100.", "rev-vdW-DF2 single point in our DFT code (108 atoms): 21 s on 16 vCPUs (AMD EPYC).", "rev-vdW-DF2 relaxation with a search for a lower electronic state in our DFT code, 5 runs (108 atoms): 119 to 494 s each on 16 vCPUs (AMD EPYC 9755).", "r²SCAN+rVV10 spin–orbit single point in our DFT code (108 atoms): 16 s on one H200.", "r²SCAN+rVV10 spin–orbit single point with a search for a lower electronic state in our DFT code, 5 runs (108 atoms): 17 to 38 s each on one H100."]}